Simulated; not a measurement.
{"formula": "Ag2IrF6", "space_group": "P4_2/mnm", "property": "Mössbauer parameters", "of": {"nucleus": "193Ir"}, "method": {"name": "r²SCAN", "program": "dft", "known_error": "These runs use the DFT code's usual PAW data, as the ground state did."}, "notes": ["The hyperfine field rests on the calculated magnetic order, leaves out its orbital and dipolar parts, which can be as large, and isn't given as a value. It has hardly been tested at this nucleus, and may be several times off.", "Spin–orbit coupling is left out, which can move the gradients at and beside Ir. In our tests it moved some heavy elements' by next to nothing, and Bi's in Bi₂Se₃ by over half.", "The gradients are those of the magnetic state, whose order, uneven filling of the orbitals or slight distortion can give a site a gradient or an asymmetry that the structure's symmetry forbids.", "The gradient at Ir depends on how its open d shell is filled, which spin–orbit coupling, left out here, can change. In our tests on four salts of Fe with nearly degenerate d orbitals, the splittings were mostly 1.6 to 3 times too large.", "The remaining notes are on the crystal's structure and ground state.", "The magnetic orders were compared without spin–orbit coupling, which is strong on Ir, and can change which is lowest.", "r²SCAN can choose the wrong magnetic order, or give one to a crystal that really has none."], "caution": "The crystal's structure or ground state is in some doubt; see the notes after the results.", "structure": {"cell": {"a": 5.146, "c": 10.644}, "sites": [["Ag", "4e", 0, 0, 0.3366], ["Ir", "2a", 0, 0, 0], ["F", "4f", 0.2659, 0.2659, 0], ["F", "8j", 0.3227, 0.3227, 0.3611]], "relaxed_in": "r²SCAN", "starting_structure": "a calculated one from the Open Quantum Materials Database"}, "values": {"sites": {"Ir": {"isomer_shift_mm_per_s": -1.92, "quadrupole_splitting_mm_per_s": -6.85, "Vzz_1e21_V_per_m2": -44.2, "asymmetry": 0.19, "Vzz_axis": "at right angles to c", "contact_hyperfine_field_T": null}}}, "ground_state": {"method": "r²SCAN", "program": "dft", "energy_above_hull_meV_per_atom": 0, "magnetic_order": "antiferromagnetic", "kind_of_order_is_decided_in_this_method": false}, "notes_on_the_results": {"notes": ["The parameters are for atoms at rest. Velocities are for the γ ray of 73 keV. The splitting has the sign of eQVzz, for the ground level's tabulated quadrupole moment Q of +751 mb (Stone, IAEA, INDC(NDS)-0833, 2021).", "At Ir the calculation gives a contact hyperfine field of size 49.6 T.", "The isomer shift is against Ir metal, from the density at the nucleus by a straight line that is fitted to the measured shifts of 7 sites. So few sites make the known error itself unsure, and five of them are complex ions, which we calculated in salts of our own choice.", "The remaining notes are on the crystal's structure and ground state.", "The magnetic order is undecided, since the lowest states are too close to rank with confidence.", "The gap depends on the order: in r²SCAN and on the same k-points, another state, with a net moment of 1.0 μB per formula unit, has a gap that is 0.11 eV narrower.", "Without a U, the gap in r²SCAN of a compound with moments on an open d shell can be several times too narrow.", "We don't give the band gap with spin–orbit coupling, which is in doubt."]}, "run_times": {"this_property": ["r²SCAN single point with electric field gradients (36 atoms, 64 k-points, spin-polarised): 43 s on 16 vCPUs (Intel Xeon)."]}}